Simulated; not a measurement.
{"material": "amorphous Cu₅₈Zr₄₂", "nominal_atomic_percent": {"Cu": 58.0, "Zr": 42.0}, "how_its_cells_were_made": "The learned potential PET-MAD-S 1.6 cooled 6 melts of about 100 atoms (starting temperature 1600 to 2000 K) at 13 to 16 K/ps, with its pressure corrected to DFT's, to 45% of their starting temperature, and then to 300 K in a few ps. VASP, in r²SCAN at one k-point, without spin, then relaxed each glass's atoms and volume at 0 K. So fast a quench leaves more disorder than a real glass has, and the composition may really crystallise or unmix.", "cells": 6, "density": {"method": "The volume that VASP's r²SCAN gave after the learned potential's quench.", "known_error": "Against 31 measured amorphous metals it was 3% high on average, and its root-mean-square error in a change was 9%.", "g_per_cm3": 7.58}, "resistivity": {"method": "Calculated by the Kubo–Greenwood formula, in r²SCAN without spin, by our plane-wave PAW DFT code, at 500 eV on a shifted 3×3×3 mesh. The formula's delta function is broadened to a half-width of 0.1 eV at 1/e of its height. The cells' conductivities are averaged over the axes and then over the cells. The structure is VASP's relaxed one, with no thermal motion, so the temperature enters only by the Fermi function. Spin–orbit coupling, localisation beyond the cell, and a real sample's impurities, voids and surfaces are left out.", "known_error": "It narrowly missed our bar on 93 measured amorphous metals with under 40% of Mn, Fe and Co. It was about 10% low on average, and the root-mean-square error of the logarithm was 26% (32% among films), against 53% for one constant. By a split made afterwards, the 71 that are based on transition metals give 21% against 28%, with 83% of clearly different pairs in the right order, where our bar is 85%. All ten that measure over 300 µΩ cm came out at 0.4 to 0.7 of that. Only one of the 93 held nitrogen, and none was a boride or phosphide of an early transition metal.", "numerical_tests": "In tests on other cells, a 4×4×4 mesh moved seven resistivities by −2 to +7%. In PBEsol, 200 atoms moved three glasses' by about 1%, and raised a better conductor's by 19%. Our own sum on VASP's matrix elements agreed within 3% in three cells, in r²SCAN and PBEsol.", "at_300_k_microohm_cm": 179.0, "its_standard_error_over_the_cells": 2.0, "by_cell_microohm_cm": {"1": 175.0, "2": 188.0, "3": 180.0, "4": 178.0, "5": 177.0, "6": 174.0}, "at_other_broadenings_microohm_cm": {"0.05 eV": 189.0, "0.2 eV": 169.0, "0.4 eV": 162.0}, "notes_on_the_results": {"cautions": ["Among the checked alloys that were calculated at 100 to 200 µΩ cm, one constant did as well as this method (22%), so a small difference from another such alloy may not be real."]}}, "thermal_conductivity": {"method": "The electrons' part is from the same Kubo–Greenwood sums, in r²SCAN without spin, by our plane-wave PAW DFT code. The vibrations' part is by the harmonic theory of Allen and Feldman, in r²SCAN without spin, by our plane-wave PAW DFT code. That relaxed the atoms of cells 1 and 2 again, and found the force constants by perturbation theory, at 500 eV and Γ with the levels smeared by 0.2 eV. They were interpolated to 4×4×4 wavevectors, and the theory's delta function was given a standard deviation of 0.48 to 0.49 meV. The structure is frozen at every temperature. Anharmonicity and the long free paths of sound waves are left out.", "known_error": "It failed our check on 17 totals from laboratories, with a root-mean-square error of the logarithm of 44%, against 42% for a guess from one resistivity for all. Without one paper's three Fe–Sn films, whose values are indirect, those are 27 and 39%. By a split made afterwards, the seven non-magnetic ones, all bulk glasses of Zr or Pd, give 9 and 15%, but are too few to judge by. The electrons' part has the resistivity's error. In five non-magnetic glasses the vibrations' part was 0.4 to 0.8 of what the measured total leaves after the Wiedemann–Franz law. Only room temperature was compared.", "total_at_300_k_w_per_m_k": 4.8, "electrons_part_at_300_k_w_per_m_k": 4.15, "their_lorenz_number_v2_per_k2": 2.47e-08, "vibrations_part_at_300_k_w_per_m_k": 0.65, "total_by_temperature_w_per_m_k": {"100 K": 1.89, "150 K": 2.65, "200 K": 3.37, "250 K": 4.08, "300 K": 4.8, "400 K": 6.25, "500 K": 7.75, "600 K": 9.27}}, "thermopower": {"method": "The same Kubo–Greenwood sums, in r²SCAN without spin, by our plane-wave PAW DFT code.", "known_error": "It isn't converged in the mesh or the broadening, and halving or doubling that flipped its sign in about a third of 270 alloys. In three papers' nine glasses, eight of them based on Ca or Ga, its sign was right, and its root-mean-square error was 4 µV/K, against 6 for guessing zero. It didn't follow their changes with composition.", "at_300_k_microvolt_per_k": 3.9, "its_standard_error_over_the_cells": 1.0, "at_other_broadenings_microvolt_per_k": {"0.05 eV": 5.6, "0.2 eV": 2.5}}, "density_of_states": {"method": "Our sums over the same levels, in r²SCAN without spin, by our plane-wave PAW DFT code, each broadened by exp(−x²/s²) with s = 0.15 eV, and counting both spins.", "known_error": "It wasn't checked against measurements. A measured Sommerfeld coefficient is larger than the bare one, by the electrons' coupling to vibrations and spins.", "at_the_fermi_level_per_ev_and_atom": 0.73, "bare_sommerfeld_coefficient_mj_per_k2_and_mole_of_atoms": 1.7, "by_depth_below_the_fermi_level_per_ev_and_atom": {"0.5 eV": 0.82, "1 eV": 0.71, "1.5 eV": 0.57, "2 eV": 0.57, "2.5 eV": 1.5, "3 eV": 2.81, "3.5 eV": 2.95, "4 eV": 2.79, "4.5 eV": 1.65, "5 eV": 0.56, "5.5 eV": 0.28, "6 eV": 0.17, "6.5 eV": 0.14, "7 eV": 0.1, "7.5 eV": 0.07, "8 eV": 0.04}}, "thermodynamics": {"method": "Our harmonic sums over the modes of cells 1 and 2, in r²SCAN without spin, by our plane-wave PAW DFT code, at constant volume and with no part for electrons or spins.", "known_error": "They weren't checked against measurements. They leave out anharmonicity, expansion, the glass transition and the configurational entropy.", "heat_capacity_j_per_g_k": {"100 K": 0.229, "150 K": 0.278, "200 K": 0.299, "250 K": 0.31, "300 K": 0.317, "400 K": 0.323, "500 K": 0.326, "600 K": 0.328}, "vibrational_entropy_at_300_k_j_per_k_and_mole_of_atoms": 36.7, "zero_point_energy_mev_per_atom": 27.4}, "run_times": ["r²SCAN ground state and Kubo–Greenwood sums in our DFT code, 6 runs (100 atoms): 297 to 386 s each on 16 vCPUs (AMD EPYC).", "r²SCAN relaxation, perturbation theory and Allen–Feldman sums in our DFT code, 2 runs (100 atoms): 944 to 1,152 s each on 16 vCPUs (AMD EPYC)."]}